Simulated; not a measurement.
{"formula": "La2NiPt6B", "space_group": "R-3m", "property": "magnetic ground state among collinear orders", "method": {"name": "r²SCAN", "program": "dft", "known_error": "On metals of V to Ni other than oxides and halides in our tests, it told rightly whether a magnet has a net moment or is an antiferromagnet in 82 of 96, made strong magnets' net moments 14% too large on average, and gave moments to 13 of 22 that have no magnetic order. Its competing phases and elements may have used any of our builds. Put on one zero, their energies agreed within 0.13 meV per atom in nine of ten, but about one magnetic run in fifty ended in another state."}, "notes": ["The moments are spins alone, and a site's is that within a sphere whose radius is about 0.4 of its atom's shortest bond.", "The values with spin–orbit coupling rest on a further run, with no atom moved and the spins started along c. All the others leave it out.", "Plain r²SCAN's moments in the antiferromagnetic metals that we tested were about right where the measured ones are large, but 1 to 2 μB too high where those are about 2 μB or less. Plain r²SCAN also gives moments, small or large, to many metals that have no magnetic order."], "caution": "Some of these results are doubtful; see the notes after them.", "structure": {"cell": {"a": 5.687, "c": 19.418}, "sites": [["La", "6c", 0, 0, 0.2879], ["Ni", "3a", 0, 0, 0], ["Pt", "18h", 0.1584, 0.8416, 0.1044], ["B", "3b", 0, 0, 0.5]], "relaxed_in": "r²SCAN", "starting_structure": "a calculated one from the Alexandria database"}, "values": {"magnetic_order": "antiferromagnetic", "kind_of_order_is_decided_in_this_method": false, "net_moment_μB_per_formula_unit": 0.0, "site_moments_μB": {"Ni": [0.89, -0.89]}, "with_spin_orbit": {"sizes_of_spin_moments_μB": {"Ni": 0.88}}, "without_it_on_the_same_k_points": {"sizes_of_spin_moments_μB": {"Ni": 0.9}}, "list_of_orders": [{"order": "parallel spins", "energy_meV_per_magnetic_atom": 0}, {"order": "spins opposed in 1/3 of the Ni–Ni pairs at 5.65 Å and 1/6 at 7.32 Å", "energy_meV_per_magnetic_atom": 17.1}, {"order": "spins opposed in 2/3 of the Ni–Ni pairs at 5.65 Å and 1/3 at 7.32 Å", "energy_meV_per_magnetic_atom": 22}, {"order": "spins opposed in 2/3 of the Ni–Ni pairs at 5.65 Å and 2/3 at 7.32 Å", "energy_meV_per_magnetic_atom": 30}, {"order": "the ground state's order (spins opposed in none of the Ni–Ni pairs at 5.65 Å and all at 7.32 Å)", "energy_meV_per_magnetic_atom": 30}]}, "ground_state": {"method": "r²SCAN", "program": "dft", "energy_above_hull_meV_per_atom": 50}, "notes_on_the_results": {"notes": ["By their coarse meshes of k-points, the list's energies can be several meV off.", "The magnetic order is undecided, since the lowest states are too close to rank with confidence. One of them has a net moment of 1.2 μB per formula unit, and the values are for another. Spins are parallel out to 5.69 Å, and opposed in all of the Ni–Ni pairs at 7.26 Å and in all at 9.22 Å. The spins form alternating (001) layers, 6.5 Å apart.", "This is the lowest state found from six collinear starts. The list's distances and energies, per Ni, are from rougher runs with fewer k-points, on the structure relaxed from parallel spins. With the two compared states relaxed and with the full k-points, this state lies 1.1 meV per Ni below parallel spins. The list leaves out the state without moments, which lies at +96.", "This order ends lower than in the list, after a relaxation that strains the crystal by up to 1.3%."]}}